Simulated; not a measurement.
{"material": "amorphous Si₇₃Al₂₀B₇ oxynitride with 65% N", "family": "silicate glasses and oxynitrides", "design": {"base": "Si", "second": "B", "second_percent": 7, "third": "Al", "third_percent": 20, "fourth": null, "fourth_percent": 0, "nitrogen": 65}, "nominal_atomic_percent": {"Al": 8.31, "B": 2.91, "N": 38.0, "O": 20.46, "Si": 30.32}, "method": "One cell of this glass, which learned potentials quenched from the melt and DFT then relaxed. One cell's values scatter about the glass's. Springs kept the hot anions from pairing. So fast a quench leaves more disorder than a real glass has, and the composition may really crystallise or unmix. VASP then calculated the cells in r²SCAN+rVV10 at one k-point, without spin. A cell counts as relaxed if no force is over 0.15 eV/Å. A learned potential proposes how the ions follow a strain or a field, and directions in which it slides are pinned. That can leave one cell's modulus a fifth too high. The moduli are Voigt's averages, an upper bound. Neighbours are counted within 1.32 times the cation's usual distance to its three nearest anions, and their means are over the cations. The mean bond length averages each kind of bond's median. The formation energy is from the elements' crystals and molecules, whose runs had their own cutoff and k-meshes, with no correction. The electrons' responses are plain r²SCAN's. The spectrum is of independent electrons on a finer mesh, with the empty bands raised by HSE06's shift. Tauc's line is fitted where α is 30,000 to 200,000 per cm, and no gap is given where it ends well below the cells' lowest transitions. The index is at 633 nm, from ε∞ in a finite field, with that spectrum's dispersion.", "check_against_measurements": {"summary": "Against measurements on dense films and bulk glasses of oxides and oxynitrides, this method's mean error, and its root-mean-square error in a change, were: density 1% low and 5% (45 cases); Young's modulus 18% low and 21% (29 cases); index 1% high and 3% (34 cases); dielectric constant κ 3% low and 37% (76 cases); Tauc gap 13% low and 23% (31 cases, and 1 with no value). Over amorphous materials of all sorts, they were 1% high and 2% for 50 bond lengths, and 1% high and 13% for 53 coordination numbers. No formation energy or thermal conductivity was compared.", "properties": {"density": {"bar": "met", "least_change_taken_as_resolved": "12%"}, "Young's modulus": {"bar": "missed, with an error in a change of 21% (23% among films), against a bar of 11% and 64% for predicting no change", "least_change_taken_as_resolved": "26%"}, "refractive index": {"bar": "missed, with an error in a change of 4.1% among films, against a bar of 3.5% and 19% for predicting no change", "least_change_taken_as_resolved": "7%"}, "dielectric constant κ": {"bar": "missed, with an error in a change of 37% (45% among films), against a bar of 15% and 90% for predicting no change", "least_change_taken_as_resolved": "57%"}, "Tauc gap": {"bar": "missed, with an error in a change of 23%, against a bar of 9% and 39% for predicting no change", "least_change_taken_as_resolved": "26%"}, "mean bond length": {"bar": "missed, with an error in a change of 2.7% among films, against a bar of 2% and 22% for predicting no change", "least_change_taken_as_resolved": "4%"}, "mean coordination number": {"bar": "missed, with an error in a change of 13% (15% among films), against a bar of 10% and 69% for predicting no change", "least_change_taken_as_resolved": "17%"}}}, "atoms_in_the_cell": {"Al": 9, "B": 3, "N": 38, "O": 21, "Si": 30}, "density_g_per_cm3": 2.896, "youngs_modulus_gpa": 176.642, "mean_coordination": 4.0, "mean_bond_length_angstrom": 1.732, "formation_energy_ev_per_atom": -1.676, "static_dielectric_constant": 8.047, "refractive_index": 1.877, "tauc_gap_ev": 5.001, "bulk_modulus_gpa": 109.091, "shear_modulus_gpa": 71.798, "electronic_dielectric_constant": 3.439, "hse06_gap_between_levels_at_gamma_ev": 4.219, "failures": [], "structure_from_the_learned_potential": {"cubic_cell_side_angstrom": 10.47, "positions_angstrom": {"Al": [[7.59, 3.693, 2.274], [1.902, 6.417, 0.269], [2.329, 4.311, 7.292], [10.347, 8.566, 7.69], [7.947, 5.163, 8.459], [2.54, 10.314, 7.987], [6.015, 10.124, 8.428], [10.291, 5.931, 6.534], [3.927, 4.587, 4.45]], "B": [[3.243, 1.976, 6.049], [1.921, 9.987, 1.733], [1.236, 6.269, 4.276]], "N": [[7.834, 2.689, 0.843], [0.537, 9.53, 1.998], [2.224, 1.06, 6.582], [6.317, 0.353, 4.399], [5.284, 5.111, 5.716], [3.91, 4.761, 8.229], [9.432, 7.545, 6.57], [1.432, 0.545, 9.313], [7.076, 0.097, 1.57], [7.742, 6.323, 4.589], [3.131, 2.587, 9.548], [10.393, 8.691, 9.554], [3.539, 6.878, 1.159], [2.426, 7.475, 9.326], [9.916, 2.148, 6.033], [2.315, 3.216, 1.878], [9.177, 4.697, 7.167], [1.536, 5.909, 7.063], [6.075, 1.661, 9.669], [4.594, 1.458, 1.1], [6.291, 6.704, 0.642], [8.628, 8.178, 1.123], [5.23, 5.39, 3.117], [0.232, 2.64, 0.026], [9.13, 0.902, 3.571], [4.624, 1.613, 5.714], [2.155, 5.184, 4.019], [8.244, 5.391, 2.12], [1.911, 4.75, 10.162], [10.113, 10.391, 7.5], [9.083, 0.403, 10.286], [6.819, 1.035, 7.297], [7.105, 9.005, 9.457], [8.662, 2.633, 8.703], [10.223, 6.076, 4.447], [6.544, 2.303, 2.953], [5.453, 9.438, 6.799], [1.766, 8.721, 7.059]], "O": [[8.725, 3.666, 3.903], [2.392, 0.597, 2.458], [0.542, 6.948, 1.148], [5.482, 7.652, 4.728], [3.453, 9.223, 5.023], [4.133, 0.187, 8.825], [2.769, 9.417, 0.805], [8.505, 5.899, 9.917], [4.019, 2.552, 3.5], [2.938, 3.354, 5.877], [0.934, 3.133, 7.99], [0.721, 2.703, 3.931], [0.295, 4.501, 2.089], [3.919, 7.259, 6.864], [6.337, 6.337, 8.28], [0.75, 10.124, 4.862], [4.666, 4.531, 0.492], [1.594, 7.582, 4.483], [6.543, 3.947, 7.999], [4.776, 8.338, 9.575], [9.168, 8.733, 3.994]], "Si": [[2.465, 7.205, 7.672], [4.61, 8.368, 5.869], [0.509, 0.806, 6.375], [5.348, 5.114, 7.436], [1.091, 3.819, 0.829], [6.993, 2.307, 8.333], [6.192, 7.547, 9.61], [3.322, 1.907, 2.124], [8.003, 6.533, 0.887], [3.46, 8.141, 0.028], [9.005, 7.446, 4.98], [3.526, 4.268, 9.82], [5.353, 1.796, 4.147], [7.429, 0.724, 3.142], [10.308, 8.325, 0.768], [4.361, 1.451, 9.869], [6.017, 6.137, 4.494], [9.724, 3.155, 7.442], [4.914, 5.92, 1.457], [1.427, 3.929, 3.153], [9.064, 2.125, 10.324], [10.143, 9.931, 3.46], [1.464, 2.193, 9.342], [10.33, 10.348, 9.23], [9.677, 2.363, 4.366], [8.856, 5.369, 3.672], [1.917, 8.901, 5.342], [5.87, 0.425, 6.068], [6.393, 1.637, 0.997], [7.938, 9.615, 0.366]]}}, "structure_relaxed_by_dft": {"cubic_cell_side_angstrom": 10.443, "positions_angstrom": {"Al": [[7.487, 3.721, 2.279], [1.91, 6.407, 0.298], [2.321, 4.292, 7.254], [10.32, 8.549, 7.674], [7.923, 5.176, 8.412], [2.5, 10.278, 7.975], [6.0, 10.115, 8.418], [10.254, 5.923, 6.502], [3.942, 4.519, 4.428]], "B": [[3.23, 1.946, 6.036], [1.942, 9.959, 1.75], [1.265, 6.26, 4.261]], "N": [[7.771, 2.71, 0.842], [0.556, 9.513, 1.997], [2.202, 1.049, 6.56], [6.297, 0.32, 4.385], [5.296, 5.062, 5.688], [3.891, 4.76, 8.2], [9.393, 7.54, 6.558], [1.414, 0.551, 9.31], [7.042, 0.091, 1.565], [7.735, 6.308, 4.551], [3.122, 2.584, 9.507], [10.363, 8.672, 9.532], [3.549, 6.861, 1.163], [2.414, 7.461, 9.313], [9.859, 2.142, 6.016], [2.296, 3.195, 1.88], [9.133, 4.691, 7.12], [1.521, 5.891, 7.034], [6.054, 1.613, 9.629], [4.573, 1.471, 1.096], [6.284, 6.69, 0.623], [8.613, 8.169, 1.126], [5.267, 5.327, 3.082], [0.209, 2.663, 0.026], [9.109, 0.906, 3.546], [4.599, 1.562, 5.698], [2.182, 5.17, 4.015], [8.239, 5.381, 2.093], [1.907, 4.744, 10.152], [10.083, 10.371, 7.489], [9.051, 0.416, 10.282], [6.8, 1.04, 7.254], [7.098, 8.988, 9.428], [8.632, 2.62, 8.681], [10.218, 6.066, 4.441], [6.523, 2.285, 2.962], [5.492, 9.366, 6.79], [1.752, 8.694, 7.046]], "O": [[8.686, 3.663, 3.887], [2.422, 0.578, 2.509], [0.548, 6.935, 1.169], [5.439, 7.601, 4.693], [3.462, 9.221, 5.042], [4.103, 0.175, 8.786], [2.788, 9.408, 0.809], [8.49, 5.91, 9.864], [4.019, 2.583, 3.506], [2.946, 3.334, 5.859], [0.917, 3.132, 7.958], [0.718, 2.699, 3.945], [0.297, 4.508, 2.116], [3.905, 7.224, 6.851], [6.324, 6.33, 8.232], [0.748, 10.101, 4.849], [4.664, 4.515, 0.477], [1.606, 7.585, 4.447], [6.519, 3.938, 7.993], [4.767, 8.312, 9.541], [9.141, 8.723, 3.979]], "Si": [[2.449, 7.174, 7.663], [4.61, 8.328, 5.86], [0.491, 0.814, 6.355], [5.329, 5.096, 7.406], [1.074, 3.821, 0.841], [6.971, 2.294, 8.304], [6.189, 7.535, 9.567], [3.312, 1.904, 2.14], [7.994, 6.526, 0.877], [3.461, 8.124, 0.032], [8.973, 7.436, 4.966], [3.512, 4.262, 9.788], [5.342, 1.782, 4.152], [7.4, 0.707, 3.133], [10.289, 8.311, 0.774], [4.336, 1.437, 9.838], [6.017, 6.098, 4.465], [9.676, 3.156, 7.419], [4.922, 5.904, 1.442], [1.437, 3.916, 3.164], [9.016, 2.14, 10.313], [10.123, 9.916, 3.448], [1.446, 2.199, 9.321], [10.286, 10.33, 9.22], [9.635, 2.363, 4.35], [8.866, 5.361, 3.636], [1.923, 8.885, 5.333], [5.865, 0.382, 6.047], [6.363, 1.631, 0.99], [7.914, 9.596, 0.37]]}}, "run_times": ["melt and quench on the learned potential PET-MAD-S 1.6 (with VASP's single points, to correct its pressure), 6 runs (99 to 101 atoms): 6,069 to 8,534 s each on 4 vCPUs (AMD EPYC, Intel Xeon).", "r²SCAN+rVV10 relaxation in VASP, 6 runs (99 to 101 atoms): 168 to 601 s each on 16 vCPUs (AMD EPYC, Intel Xeon).", "r²SCAN response to a field in VASP, 4 runs (99 to 101 atoms): 397 to 1,093 s each on 16 vCPUs (AMD EPYC, Intel Xeon).", "r²SCAN+rVV10 force constants in VASP, 4 runs (99 to 101 atoms): 351 to 1,055 s each on 16 vCPUs (AMD EPYC, Intel Xeon).", "r²SCAN+rVV10 elastic constants in VASP, 6 runs (99 to 101 atoms): 677 to 3,846 s each on 16 vCPUs (AMD EPYC, Intel Xeon).", "HSE06 levels in VASP, 4 runs (99 to 101 atoms): 71 to 164 s each on 16 vCPUs (AMD EPYC, Intel Xeon).", "r²SCAN optical spectrum in VASP, 4 runs (99 to 101 atoms): 468 to 707 s each on 16 vCPUs (AMD EPYC)."]}